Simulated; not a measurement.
{"formula": "Ni2SbTe2", "space_group": "P6_3/mmc", "property": "surface energy and work function", "of": {"face": "(0 0 0 1)", "termination": "Te, with Ni at 1.21 Å beneath it as cut"}, "method": {"name": "r²SCAN+rVV10 on a slab", "program": "dft", "known_error": "In our r²SCAN tests, work functions were 0.2 eV too low on average and up to 0.7 (37 faces of 16 crystals), and five elements' mean surface energies within 21% of measurement; compounds' are untested."}, "notes": ["The surface stress is rough: in our test on one face of a metal, it went from 0.8 to 1.9 N/m with the mesh and the thickness.", "Layers, chains or molecules can stay where the learned potential left them, with forces under the limit, so the outer atoms' moves are unsure.", "The cut breaks no bond between nearest neighbours.", "The slab is bare and stoichiometric. A learned potential (PET-OMat) chose its cut and starting positions, from which r²SCAN+rVV10 relaxed it. A reconstruction may have been missed, and no other thickness was tried.", "The values leave out spin–orbit coupling."], "structure": {"cell": {"a": 3.889, "c": 15.902}, "sites": [["Ni", "4e", 0, 0, 0.1675], ["Sb", "2c", "1/3", "2/3", 0.25], ["Te", "4f", "1/3", "2/3", 0.5914]], "relaxed_in": "r²SCAN+rVV10", "starting_structure": "a measured one from the Crystallography Open Database", "slab": {"atoms": 10, "thickness_A": 15.9, "surface_cell": {"a": 3.89, "b": 3.89, "gamma": 120.0}}}, "values": {"surface_energy_J_per_m2": 0.25, "cleavage_energy_meV_per_A2": 31.1, "work_function_eV": 4.87, "tensile_surface_stress_averaged_over_directions_N_per_m": 0.8, "outer_atoms_move_out_from_slab_middle_A": {"Te": 0.02}}, "ground_state": {"method": "r²SCAN+rVV10", "program": "dft", "energy_above_hull_meV_per_atom": 0, "magnetic_order": "none"}, "run_times": {"this_property": ["The learned potential PET-OMat, first guess at the structure, which DFT may not use (10 atoms): 10 s on 4 vCPUs (Intel Xeon).", "The learned potential PET-OMat, screening and relaxations of candidate slabs (at most 112 atoms, 13 faces): 2.1 min on 16 vCPUs (Intel Xeon).", "r²SCAN+rVV10 relaxation in a fixed cell (10 atoms, 100 k-points, cell with vacuum, 4 steps): 25 s on 4 vCPUs (Intel Xeon Platinum 8175M).", "r²SCAN+rVV10 single point, 2 runs (10 atoms): 25 s (196 k-points, cell with vacuum) and 27 s (980 k-points) on 4 vCPUs (Intel Xeon).", "Together these used 39 vCPU-minutes."]}}